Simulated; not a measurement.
{"formula": "BaSnSi3O9", "space_group": "P-6c2", "property": "barrier to an ion's migration", "of": {"ion": "Ba", "charge": 2, "mechanism": "vacancy", "path": "the easiest that leads in all three directions"}, "method": {"name": "r²SCAN in a supercell, on paths from nudged elastic bands in the learned potential PET-MAD", "program": "The DFT code, with UPET 0.3.1 and ASE 3.30 for the paths", "known_error": "For doubly charged ions in crystals without moments we have compared only four barriers with measurements, which plain r²SCAN missed by 0.1 to 0.3 eV, three of them too low; the highest of those barriers is about 2.7 eV."}, "notes": ["The barrier is the least energy, above the lowest form of one isolated vacancy, at which the hops that were found join into one network in three directions. The energy to make the vacancy, its binding to other defects, and zero-point motion are left out.", "The supercell has 84 atoms and repeats every 9.9 Å, with the crystal's lattice held. The vacancy is made by removing Ba²⁺, against a uniform background charge, so no polaron goes with it.", "The potential's own figures come from structures that the learned potential PET-MAD relaxed and DFT didn't. The potential was trained on r²SCAN, and has no notion of charge.", "Within one search, any second potential only recalculates the energies, with no atom moved, and its figures aren't given here.", "The search follows a limited number of forms and hops, and can miss a lower path.", "Fixed settings of the search for hops, unless a run says otherwise: BFGS relaxes the defect's forms to 0.015 eV/Å or for 150 steps, whichever comes first. Each hop is first relaxed halfway along, in up to 5 of the roomiest ways past the atoms in between. Only hops that may bear on a barrier, and a few more, get a band, by one of those ways. Another way gets one only if its middle lies below that band's top, so a lower way can be missed. A band starts with 5 to 9 images between its ends, and has springs of 1 eV/Å² and the improved tangent. FIRE moves it to 0.3 eV/Å or for 25 steps, and then, with its top image climbing and looser limits for the others, to 0.04 eV/Å or for 80 steps. A band that passes a resting place is split there. A top image that hasn't settled is then moved on its own, by BFGS. A hop is given up if its ends relax to other places, if over 0.12 eV/Å is left on its top image, or if an atom jumps over 2.2 Å between images. In a larger cell BFGS relaxes each form and saddle to 0.01 eV/Å or for 110 steps, with a saddle kept from moving along its unstable mode, or along its band if none is found. It counts as lost there if its fastest atom's distance to one of its 4 nearest neighbours changes by over 0.3 Å. Any band still running 120 minutes into the search is stopped, and so is any relaxation at 180 minutes.", "Fixed settings of the denser bands in PET-MAD: up to 12 hops that still have no saddle, and may decide the easiest path or the barrier that was asked for, get such bands from two starts, and keep the lower. Those have 7 to 35 images between their ends, whatever number the run has set, and springs of 5 eV/Å². FIRE moves them whole for up to 250 steps, and only then do their top images climb, by BFGS. They are given up 220 minutes into the search, and in this potential the search's other two limits on time are 180 minutes longer than usual.", "Fixed settings of DFT's correction of a hop: it takes up to 10 quasi-Newton steps, which start from the potential's force constants and move no atom over 0.2 Å. They end once the next is predicted to change the energy by under 0.02 eV, or 0.06 after the last that is allowed, and that change is added. A saddle whose first forces reach 0.15 eV/Å (rms) is also tested by a step off it, if any step is left.", "The values leave out spin–orbit coupling.", "The remaining notes are on the crystal's structure and ground state.", "The gap in r²SCAN is typically 20 to 30% too narrow, by our tests."], "caution": "Some of these results are doubtful; see the notes after them.", "values": {"barrier_in_all_three_directions_eV": 3.23, "hops_calculated_in_DFT": [{"between": "two Ba sites", "length_Å": 6.75, "direction": "along a", "saddle_above_the_lowest_form_eV": 3.23}], "neighbours_of_the_moving_ion": {"at_the_limiting_saddle": "6 O at 2.49 to 2.70 Å and 4 Si at 3.05 to 3.20 Å", "nearest_other_atom_there": "O at 3.47 Å", "nearest_O_there_had_they_not_moved": "2.18 to 2.93 Å", "nearest_O_when_it_is_on_its_lattice_site": "6 at 2.77 Å"}, "by_the_learned_potential_alone": {"barrier_in_all_three_directions_without_size_correction_eV": null, "energies_along_the_limiting_hop_without_size_correction_eV": [0.01, 0.54, 2.0, 3.27, 2.91, 2.67, 2.92, 3.26, 1.99, 0.54, 0.01], "limiting_hop_bows_by_Å": 1.8}}, "structure": {"cell": {"a": 6.753, "c": 9.888}, "sites": [["Ba", "2a", 0, 0, 0], ["Sn", "2c", "1/3", "2/3", 0], ["Si", "6k", 0.4479, 0.0503, 0.25], ["O", "6k", 0.4173, 0.2774, 0.25], ["O", "12l", 0.0873, 0.41, 0.1144]], "relaxed_in": "r²SCAN", "starting_structure": "a measured one from the Crystallography Open Database"}, "ground_state": {"method": "r²SCAN", "program": "dft", "energy_above_hull_meV_per_atom": 0, "magnetic_order": "none"}, "notes_on_the_results": {"notes": ["The path also needs 1 other kind of hop, with a lower saddle, which this calculation left to the potential. The search tries no hop longer than 7.4 Å, and the 3.23 eV hop is nearly that long, so it may have missed a lower path.", "The barrier isn't corrected for the strain between the defect and its periodic copies, which is often worth 0.1 eV. The potential's correction, from a cell of 252 atoms (15.3 Å), wasn't applied, since its energies shift there against each other by up to 0.36 eV, which is more than strain would explain, so the cell's size may matter more than usual. The potential's own barrier is about the same in both cells, at 3.27 and 3.26 eV. By a sum over point charges, the charge's interaction with its copies makes the barrier too high by about 1.7 eV divided by the static permittivity, which wasn't calculated.", "In the potential, and before any correction for the cell's size, the limiting hop has a resting place on the way, 0.60 eV below the saddle.", "On the potential's vacancy and saddle, r²SCAN found forces of 0.20 eV/Å (rms). Relaxing them in r²SCAN moved atoms by up to 0.06 Å. That took 1 step for the vacancy and 1 step for the saddle.", "Of 2 candidate hops, the potential has a finished band for each. With no correction for the cell's size, it has the limiting hop's top at 3.27 eV. The lowest hop that this calculation left to the potential is one of 4.94 Å along c, with its top at 1.78 eV.", "The easiest path, which crosses the crystal along c, takes 1.66 eV, by a calculation that rests partly on structures which only the potential relaxed.", "The potential's own barrier has no value, since the top of a hop that may decide the barrier changes from 1.78 to 1.42 eV between supercells of 84 and 252 atoms. Taken as they stand, its energies give 3.27 eV in this supercell. The potential's own barrier is rough, as any over 3 eV is, since a potential learns few cells that are so squeezed."]}, "run_times": {"this_property": ["The learned potential PET-MAD, relaxations and nudged elastic bands for a vacancy's hops, then single points of the smaller cell in PET-OMat (83 atoms, at least 2 paths, minima and saddles relaxed again with 251 atoms): 9.3 min on 16 vCPUs (AMD EPYC).", "The learned potential PET-MAD, finite-difference Hessian to precondition DFT's steps, 2 runs (83 atoms): 82 to 84 s each on 4 vCPUs (AMD EPYC).", "r²SCAN single point, 5 runs (83 atoms, 1 k-point, charged cell): 23 to 30 s each on 4 vCPUs (AMD EPYC), summing to 2.3 min.", "Together these used 2.8 vCPU-hours."]}}